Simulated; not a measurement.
{"series": "Crystals of M(C5Me5)2(allyl) (C5Me5 is Cc1c(C)c(C)[c-](C)c1C; allyl is C=C[CH2-])", "what_changes": "the metal M, or the crystal's form", "about": "These values are gathered from the members' own records, and the series may have further members that aren't given here. A pair of members is compared in the methods that have both. The methods disagree on it if two put it in opposite orders, each by more than any stated margin, and it's otherwise too close to tell if one is within that margin. Signs are counted likewise. A percentage is null where the mean size is within the margin. Agreement between methods doesn't show that they're right.", "quantities": [{"quantity": "the static energy of sublimation, in kJ/mol", "methods_and_checks": ["Plane-wave PAW DFT in VASP 6.6.1, at 520 eV, without spin–orbit coupling. rev-vdW-DF2 relaxed the crystal, with its cell and in its starting symmetry unless a mode at Γ proved clearly unstable, and the free molecule. r²SCAN-D4, r²SCAN+rVV10 and, in all but the dearest crystals, PBE0-D4 are single points on those structures. The compound is taken to stay this crystal and to evaporate whole: melting, other crystal forms, the loss of a ligand and decomposition weren't calculated, so a value doesn't show that it can be sublimed. In a check against measurements, rev-vdW-DF2 met our marks for enthalpies and temperatures, but missed our mark for changes between like compounds. They're mostly halides, carbonyls, cyclopentadienyls and β-diketonates, with no amide or alkoxide. Some vibrations, single points and gases' shapes were redone after its first scores. On 69 measured crystals the enthalpy's mean error was 13% in rev-vdW-DF2, 13% in r²SCAN-D4, 19% in r²SCAN+rVV10 and 11% in PBE0-D4, with biases of +8%, +3%, +17% and +3%. Part of that is the measurements', as two of one compound differ by 13% on average, in the 39 that have several. In rev-vdW-DF2 the change between 92 like pairs was off by 14 kJ/mol (81% of its mean size), with the right sign in 40 of the 53 changes of 10 kJ/mol or more. On 29, the kelvins at which a measured pressure is reached were off by 8%, 12%, 8% and 12%, in that order of methods, and the pressures by a mean 1.0, 1.6, 1.0 and 1.7 powers of ten. For the 16 metal-organics, hypothetical packings included, log10 of the calculated pressure over the measured one averaged +1.2, +1.9, +0.1 and +2.4, and 9 M(acac)3's entropies of sublimation were 12 to 20% too high, which r²SCAN+rVV10's high enthalpies offset. Hypothetical packings were off by 24% in 25 enthalpies and 15% in 6 temperatures, in rev-vdW-DF2. The worst temperature, ZrBr4's, was off by -44%."], "members": [{"member": "Sc(C5Me5)2(allyl) in I-4, hypothetical, packed as its analogue in COD 1100826", "rev-vdW-DF2": 128.2, "r²SCAN-D4": 113.6, "r²SCAN+rVV10": 133.9, "PBE0-D4": 105.1}, {"member": "Y(C5Me5)2(allyl) in P2_1/c, COD 1100827", "rev-vdW-DF2": 130.0, "r²SCAN-D4": 112.0, "r²SCAN+rVV10": 133.6, "PBE0-D4": 104.5}, {"member": "Tb(C5Me5)2(allyl) in I-4, COD 4118896", "rev-vdW-DF2": 129.2, "r²SCAN-D4": 113.8, "r²SCAN+rVV10": 134.6, "PBE0-D4": 106.3}, {"member": "Dy(C5Me5)2(allyl) in I-4, COD 4118894", "rev-vdW-DF2": 129.2, "r²SCAN-D4": 114.0, "r²SCAN+rVV10": 134.6, "PBE0-D4": 106.4}, {"member": "Lu(C5Me5)2(allyl) in I-4, COD 1100826", "rev-vdW-DF2": 129.4, "r²SCAN-D4": 113.1, "r²SCAN+rVV10": 134.9, "PBE0-D4": 104.7}], "agreement": {"margin": 2.0, "all methods": {"on_each_member's_sign": {"agree": 5, "disagree": 0}, "on_each_pair's_order": {"agree": 0, "disagree": 0, "too_close_to_tell": 10}}, "r²SCAN-D4 against rev-vdW-DF2": {"on_each_member's_sign": {"agree": 5, "disagree": 0}, "on_each_pair's_order": {"agree": 0, "disagree": 0, "too_close_to_tell": 10}, "mean_difference": -15.9, "mean_absolute_difference_as_percent_of_the_mean_size": 12.3, "mean_absolute_difference_in_changes_between_members_as_percent_of_their_mean_size": null}, "r²SCAN+rVV10 against rev-vdW-DF2": {"on_each_member's_sign": {"agree": 5, "disagree": 0}, "on_each_pair's_order": {"agree": 0, "disagree": 0, "too_close_to_tell": 10}, "mean_difference": 5.12, "mean_absolute_difference_as_percent_of_the_mean_size": 4.0, "mean_absolute_difference_in_changes_between_members_as_percent_of_their_mean_size": null}, "PBE0-D4 against rev-vdW-DF2": {"on_each_member's_sign": {"agree": 5, "disagree": 0}, "on_each_pair's_order": {"agree": 0, "disagree": 0, "too_close_to_tell": 10}, "mean_difference": -23.8, "mean_absolute_difference_as_percent_of_the_mean_size": 18.4, "mean_absolute_difference_in_changes_between_members_as_percent_of_their_mean_size": null}}}]}